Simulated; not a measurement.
{"material": "amorphous Si₆₂Mg₁₇Y₁₁Al₁₀ oxynitride with 56% N", "nominal_atomic_percent": {"Al": 4.26, "Mg": 7.24, "N": 32.15, "O": 25.26, "Si": 26.41, "Y": 4.69}, "how_its_cells_were_made": "The learned potential PET-MAD-S 1.6 cooled 6 melts of about 100 atoms (starting temperature 3700 to 3900 K) at 82 to 86 K/ps, with its pressure corrected to DFT's, to 45% of their starting temperature, and then to 300 K in a few ps. VASP, in r²SCAN+rVV10 without spin, then relaxed each glass's atoms and volume at 0 K. Springs kept the hot anions from pairing. So fast a quench leaves more disorder than a real glass has, and the composition may really crystallise or unmix.", "cell": "Number 6 of 6. One cell's values scatter about the glass's.", "atoms_in_the_cell": {"Al": 5, "Mg": 7, "N": 31, "O": 24, "Si": 25, "Y": 4}, "structure": {"method": "A learned potential's quench, last relaxed in r²SCAN+rVV10 by our DFT code.", "cubic_cell_side_angstrom": 10.414, "positions_angstrom": {"Al": [[0.77, 6.18, 1.37], [10.13, 2.59, 5.07], [5.7, 10.09, 8.48], [8.17, 9.36, 8.75], [8.64, 7.21, 1.7]], "Mg": [[2.9, 7.21, 4.1], [7.1, 4.08, 5.04], [2.71, 9.66, 7.66], [6.33, 7.19, 3.68], [10.38, 0.59, 7.62], [9.02, 5.98, 9.28], [2.01, 4.25, 3.02]], "N": [[5.69, 8.89, 4.92], [3.99, 0.89, 4.38], [7.56, 2.33, 8.59], [8.57, 9.33, 4.66], [6.61, 2.98, 0.94], [2.95, 5.23, 4.47], [5.06, 3.69, 9.01], [10.31, 7.74, 1.21], [3.81, 4.43, 6.58], [7.1, 9.5, 7.2], [8.66, 6.76, 3.54], [7.93, 0.09, 2.03], [3.22, 6.1, 8.97], [8.95, 4.72, 7.68], [4.48, 8.71, 8.34], [8.02, 5.62, 0.65], [0.56, 9.21, 6.86], [9.34, 4.31, 5.04], [2.98, 8.83, 5.63], [1.63, 2.84, 5.18], [2.17, 3.9, 8.49], [6.88, 9.95, 9.94], [7.76, 4.23, 3.07], [9.48, 6.98, 6.12], [5.18, 5.42, 0.75], [10.18, 2.67, 9.05], [3.87, 7.92, 0.7], [1.47, 2.42, 0.3], [6.89, 7.82, 1.4], [0.5, 5.14, 10.28], [2.75, 0.13, 1.04]], "O": [[2.5, 5.8, 1.72], [0.18, 5.06, 2.7], [9.11, 7.9, 8.61], [5.81, 5.9, 5.32], [9.51, 1.53, 3.81], [4.07, 2.74, 1.13], [7.08, 0.82, 4.6], [6.29, 3.26, 6.51], [2.05, 8.58, 9.26], [9.26, 3.25, 1.08], [1.31, 0.33, 4.67], [5.2, 3.69, 4.11], [6.57, 6.8, 9.11], [3.47, 8.97, 3.15], [0.65, 8.16, 4.29], [5.13, 1.22, 7.98], [2.24, 2.23, 2.81], [5.32, 10.12, 1.77], [1.01, 5.15, 6.35], [9.56, 10.35, 9.3], [1.85, 1.03, 8.2], [4.58, 6.7, 3.03], [0.69, 6.63, 8.22], [9.52, 2.08, 6.65]], "Si": [[9.14, 5.08, 3.54], [6.02, 2.6, 7.93], [1.36, 9.25, 5.35], [3.5, 7.81, 9.4], [9.78, 5.28, 6.35], [8.45, 0.34, 3.63], [4.04, 6.41, 1.55], [2.7, 1.79, 1.27], [1.5, 2.41, 8.94], [10.26, 7.79, 7.43], [4.55, 4.84, 5.05], [8.91, 3.05, 7.9], [2.42, 1.53, 4.36], [5.22, 3.71, 0.31], [7.8, 4.09, 1.44], [3.77, 4.52, 8.27], [4.14, 9.61, 4.61], [3.83, 9.4, 1.61], [6.78, 9.53, 1.18], [0.12, 3.49, 0.12], [2.26, 4.34, 5.77], [6.54, 6.46, 0.28], [7.06, 9.75, 5.5], [1.58, 5.48, 8.96], [9.43, 7.83, 4.62]], "Y": [[5.85, 7.41, 7.12], [8.23, 1.45, 0.03], [0.75, 9.5, 0.24], [5.69, 1.91, 3.06]]}}, "density": {"method": "The volume that VASP's r²SCAN+rVV10 gave after the learned potential's quench.", "known_error": "It was 4% from the measured density (root mean square) in 45 oxide glasses and dense films.", "g_per_cm3": 3.21}, "thermal_conductivity": {"method": "Calculated by the harmonic theory of Allen and Feldman, in r²SCAN+rVV10 without spin, by our plane-wave PAW DFT code. That relaxed the cell's atoms again at its volume, to 0.003 eV/Å, and found its force constants by perturbation theory, at 500 eV and Γ. They were interpolated to 4×4×4 wavevectors, with the long-ranged forces of the Born charges. A mode's diffusivity sums its couplings to the others by the heat flux, and we gave that sum's delta function a Gaussian's standard deviation of 1.6 meV, which is four spacings of the lower half of the modes. The modes have Bose–Einstein statistics, and the structure is frozen at every temperature. Anharmonicity, the long free paths of sound waves, any electrons' heat and a film's interfaces are left out.", "known_error": "It usually reads low, and it failed its check on films. For about 55 bulk oxide glasses at room temperature, it gave a median 0.8 of the measured value, and 0.65 to 1.1 for eight in ten. About a quarter of those were measured as diffusivities, which we multiplied by our own heat capacities. For 19 oxide and nitride films the median was 0.8 too, but that range was 0.5 to 1.6, and it predicted the changes between one laboratory's films no better than assuming none. In–Zn and In–Ga–Zn oxides read 0.45 to 0.75, and no oxide of Hf or Zr could be checked. Other temperatures are nearly unchecked, and the cold values can be much lower still, as Si₃N₄'s was at 100 K.", "at_300_k_w_per_m_k": 1.12, "along_x_y_and_z_at_300_k_w_per_m_k": [1.12, 1.12, 1.12], "by_temperature_w_per_m_k": {"100 K": 0.458, "150 K": 0.706, "200 K": 0.889, "250 K": 1.02, "300 K": 1.12, "400 K": 1.25, "500 K": 1.33, "600 K": 1.38}}, "dielectric_response": {"method": "Perturbation theory in r²SCAN+rVV10 by our DFT code, on a shifted 2×2×2 mesh, with the ions' part from the harmonic modes at Γ. One soft mode can dominate that part in a cell.", "known_error": "These weren't themselves checked against measurements. In 356 oxide cells both constants were a median 2% above those of a method in VASP, whose static constant erred by about 25% against measured oxides. That one was 1.6 to 1.8 times too high for five of nine films with much La or Zr, and only 0.4 to 0.6 of the four highest measured constants, those of Nb₂O₅, SrTa₂O₆, LaLuO₃ and a bismuth borate.", "electronic_dielectric_constant": 3.54, "static_dielectric_constant": 9.63, "mean_born_charges_e": {"Al": 2.63, "Mg": 2.12, "N": -2.35, "O": -2.05, "Si": 3.18, "Y": 3.66}}, "run_times": ["r²SCAN+rVV10 relaxation, perturbation theory with a field and Allen–Feldman sums in our DFT code (96 atoms): 377 s on 16 vCPUs (AMD EPYC)."]}